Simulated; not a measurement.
{"formula": "GdBiO3", "space_group": "R-3", "property": "relaxed structure and formation energy", "method": {"name": "r²SCAN", "program": "dft", "known_error": "On oxides and halides in our tests, it missed measured formation enthalpies by 0.07 eV per atom and volumes by 1% on average. Its competing phases and elements may have used any of our builds. Put on one zero, their energies agreed within 0.13 meV per atom in nine of ten, but about one magnetic run in fifty ended in another state."}, "notes": ["A learned potential took the relaxation's first steps, and DFT finished it. No distortion of lower symmetry was looked for, except any that an order of spins or orbitals brings, so the crystal may be unstable against one.", "The values with spin–orbit coupling rest on a further run, with no atom moved and the spins started along c. All the others leave it out. In our tests on four compounds of Pb, formation energies lay 0.12 eV per atom below measured enthalpies on average without the coupling, and 0.03 below with it.", "The hull is built from a list of measured and predicted phases of these elements, in the same method. Most of those were relaxed by a learned potential and then loosely by DFT, which in a few left the potential's cell as it was.", "Without spin–orbit coupling, which lowers free atoms of Tl, Pb, Bi and Po, the cohesive energy is too high.", "The formation energy is relative to ferromagnetic hcp Gd, rhombohedral Bi and O₂ molecules.", "Our list of phases has no other structure of this formula, so none was compared.", "With spin–orbit coupling a gap in r²SCAN is usually too narrow, so it needn't be nearer the real one than the gap without.", "r²SCAN can choose the wrong magnetic order, or give one to a crystal that really has none."], "structure": {"cell": {"a": 6.103, "c": 14.778}, "sites": [["Gd", "6c", 0, 0, 0.1365], ["Bi", "6c", 0, 0, 0.3562], ["O", "18f", 0.0405, 0.2867, 0.7454]], "relaxed_in": "r²SCAN", "before_relaxation": {"source": "a calculated one from the Alexandria database", "space_group": "R-3", "cell": {"a": 6.102, "c": 15.195}, "sites": [["Gd", "6c", 0, 0, 0.1386], ["Bi", "6c", 0, 0, 0.3551], ["O", "18f", 0.0308, 0.2894, 0.7478]]}}, "values": {"formation_energy_eV_per_atom": -2.453, "energy_above_hull_meV_per_atom": 81, "cohesive_energy_eV_per_atom": 5.42, "band_gap_eV": 3.13, "gap_is_direct": true, "least_direct_gap_eV": 3.13, "density_g_per_cm3": 8.66, "volume_Å3_per_atom": 15.89, "magnetic_order": "antiferromagnetic", "kind_of_order_is_decided_in_this_method": true, "net_moment_μB_per_formula_unit": 0.0, "formation_energy_with_spin_orbit_eV_per_atom": -2.362, "band_gap_with_spin_orbit_eV": 2.92, "dimensions_of_bonding": 3, "is_polar": false, "nearest_neighbours_Å": {"Bi–O": 2.22, "Gd–O": 2.27}, "neighbours": {"Gd": "6 O (3 at 2.27 and 3 at 2.40 Å)", "Bi": "6 O (3 at 2.22 and 3 at 2.57 Å)", "O": "2 Bi at 2.22 and 2.57 Å and 2 Gd at 2.27 and 2.40 Å"}, "shortest_distances_of_other_pairs_Å": {"Gd–Bi": 3.25, "Bi–Bi": 3.59, "Gd–Gd": 3.63}, "lowest_mixture_of_other_formulas": [{"formula": "Gd3Bi5O12", "space_group": "I-43m", "share_of_atoms": 0.8, "formation_energy_eV_per_atom": -2.237, "structure_is_by_analogy": true}, {"formula": "Gd2O3", "space_group": "Ia-3", "share_of_atoms": 0.2, "formation_energy_eV_per_atom": -3.722, "structure_is_from": "the Materials Project"}], "energy_above_that_mixture_meV_per_atom": 81}, "measured": ["Measured on BiGdO3 (fluorite-type cubic, Fm-3m): band gap 2.25 eV (powder, UV-Vis diffuse reflectance)."], "notes_on_the_results": {"notes": ["Through its 6 O, Gd shares a face with 1 Bi, edges with 3 Gd, and corners with 9 Bi. Through its 6 O, Bi shares a face with 1 Gd, edges with 3 Bi, and corners with 9 Gd.", "The relaxed crystal is itself among the listed phases, one from Alexandria.", "The band gap is direct, at the zone-boundary point k = (0, 0, 1.5). Here k is in the reciprocal axes of the conventional cell.", "Without spin–orbit coupling, a wide gap in r²SCAN of an oxide of Bi is typically within about 10% of the measured edge of absorption."]}, "run_times": {"relaxation_and_ground_state": ["The learned potential PET-OMat, first guess at the structure, which DFT may not use (10 atoms): 10 s on 4 vCPUs (Intel Xeon).", "r²SCAN single point, 10 runs (spin-polarised): from 6 s (10 atoms, 4×4×4 k-mesh) to 41 s (10 atoms, 6×6×6 k-mesh) on 4 vCPUs, summing to 2.7 min.", "r²SCAN single point (20 atoms, 32 k-points, spin-polarised, light settings): 5 s on 16 vCPUs (AMD EPYC).", "r²SCAN relaxation (10 atoms, 4×4×4 k-mesh, spin-polarised, 7 steps): 18 s on 4 vCPUs (Intel Xeon Platinum 8375C).", "r²SCAN single point with band energies, 4 runs (10 atoms, spin-polarised): from 8 s (50 k-points, bands at 10 k-points) to 64 s (6×6×6 k-mesh, bands at 80 k-points) on 4 vCPUs, summing to 2.2 min.", "r²SCAN+SOC single point with band energies, 2 runs (10 atoms, 50 k-points): 2.5 min (bands at 10 k-points) and 17 min (with a search for the band edges over many further k-points) on 4 vCPUs.", "Together these used 1.7 vCPU-hours."]}}